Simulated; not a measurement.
{"material": "Ge/Al₀.₈₁₂₅Ga₀.₁₈₇₅P₀.₈₇₅Sb₀.₁₂₅ on Ge(110)", "family": "junctions between semiconductors of different families", "design": {"substrate": "Ge", "face": "110", "first": "Ge", "second": "Al0.8125Ga0.1875P0.875Sb0.125"}, "junction": "Ge/Al₀.₈₁₂₅Ga₀.₁₈₇₅P₀.₈₇₅Sb₀.₁₂₅ on Ge(110)", "substrate": "Ge", "face": "110", "method": "VASP. Each layer is strained to the substrate's lattice and relaxed in r²SCAN+rVV10. Its band edges are HSE06's, plus the shift that spin–orbit coupling gives the valence edge in r²SCAN. A superlattice of the two, relaxed in r²SCAN, lines them up. An alloy's conduction edge is the centre of its lowest unfolded valley. Its valence edge comes from the centre of its cell's three top levels, split again by the standard three-band formula, with its parents' calculated splitting under this strain and the cell's own strength of spin–orbit coupling.", "check_against_measurements": {"summary": "Against 14 measured junctions between families, the barrier for holes missed by 0.38 eV on average and by up to 0.75. Ten have germanium or its tin alloy as one side, six of them from one laboratory, and all ten steps came out too large in size. Only two join a III–V to a II–VI, and both came out about 0.2 eV too small. The other two, with silicon and copper chloride, came out 0.6 eV too small, and silicon-rich layers were left out of these rules after that was seen. Ten were measured on (001), where the offset depends on the interface's make-up, and all were calculated on (110). Barriers for electrons missed by 0.34 on average, their changes were no better than predicting none, and the gaps weren't scored.", "properties": {"barrier for holes": {"bar": "missed, with values 0.38 eV off on average against a bar of 0.34, though its error in a change is 0.17 where predicting no change has 0.49", "least_change_taken_as_resolved": "0.65 eV"}}, "failed": {"barrier for electrons": "an error in a change of 0.34 eV, against a bar of 0.17 and 0.33 for predicting no change"}}, "limits": "The atoms are at rest and the interfaces abrupt. Each layer is taken as coherent and uniform, whether or not it could be grown so. This method's gaps are mostly too small, by up to about 0.3 eV in cubic III–V compounds, 0.5 in cubic II–VI ones and 0.9 in ZnO, so it can close a narrow gap that is really open. Real interfaces between families mix and dope each other, which is left out. Against the centre of the top levels in cells of 256 atoms, in r²SCAN without spin–orbit coupling, an alloy's valence edge was mostly within 0.04 eV, but up to 0.12 too low in alloys of very unlike anions, whose highest, partly localised level lay up to 0.18 above it. The small cell also mixes the valleys, so the conduction edge can lie 0.3 eV above the cell's lowest level, and is then uncertain by about 0.1.", "definition": "A barrier is the step in energy that a carrier meets in passing from the first layer into the second, as the mean of the superlattice's two interfaces. For electrons it is the second layer's conduction edge less the first's, and for holes the first layer's valence edge less the second's.", "barriers_eV": {"HSE06": {"electrons": -0.137, "holes": 1.074}, "HSE06 with spin–orbit coupling": {"electrons": -0.137, "holes": 1.121}}, "alignment_as_calculated": "of type II, with electrons in the second layer and holes in the first, whose edges lie 0.58 eV apart (within the method's error of touching), though its smaller barrier is near enough to zero for the method's error to change the type", "first_layer": {"material": "Ge", "cell": "four atoms", "unstrained_a_by_Vegards_law_A": 5.65, "mean_strain_in_plane_percent": 0.0, "strain_along_growth_axis_percent": -0.0, "mean_tensile_stress_in_plane_GPa": -0.1, "mean_bond_lengths_A": {"Ge–Ge": 2.447}, "band_gap_eV": {"HSE06": 0.812, "HSE06 with spin–orbit coupling": 0.716}, "HSE06_valleys_above_conduction_edge_eV": {"L": [-0.0, -0.0, 0.0, 0.0], "Γ": [0.09], "Δ": [0.24, 0.24, 0.24], "X": [0.44, 0.44, 0.44]}, "r2SCAN_splitting_of_top_two_valence_bands_eV": 0.0, "structure_before_relaxing": {"cell_A": [[3.995, 0.0, 0.0], [0.0, 5.65, 0.0], [0.0, 0.0, 3.995]], "symbols": ["Ge", "Ge", "Ge", "Ge"], "positions_A": [[0.0, 0.0, 0.999], [0.0, 1.412, 2.996], [1.998, 2.825, 2.996], [1.998, 4.238, 0.999]]}, "structure_after_relaxing": {"cell_A": [[3.995, 0.0, 0.0], [0.0, 5.65, 0.0], [0.0, 0.0, 3.995]], "symbols": ["Ge", "Ge", "Ge", "Ge"], "positions_A": [[0.0, 0.0, 0.999], [0.0, 1.412, 2.996], [1.998, 2.825, 2.996], [1.998, 4.238, 0.999]]}}, "second_layer": {"material": "Al0.8125Ga0.1875P0.875Sb0.125", "cell": "one special quasirandom structure of 32 atoms", "unstrained_a_by_Vegards_law_A": 5.545, "mean_strain_in_plane_percent": 1.89, "strain_along_growth_axis_percent": -1.07, "mean_tensile_stress_in_plane_GPa": 3.4, "mean_bond_lengths_A": {"Al–P": 2.4, "Al–Sb": 2.598, "Ga–P": 2.406, "Ga–Sb": 2.568}, "band_gap_eV": {"HSE06": 1.749, "HSE06 with spin–orbit coupling": 1.701}, "HSE06_valleys_above_conduction_edge_eV": {"X": [0.03, 0.0, 0.03], "Δ": [0.13, 0.13, 0.14], "L": [0.66, 0.71, 0.96, 0.98], "Γ": [1.05]}, "splitting_of_top_two_valence_bands_from_its_parents_under_this_strain_eV": 0.172, "small_cells_own_highest_level_above_the_valence_edge_eV": 0.102, "structure_before_relaxing": {"cell_A": [[7.99, 0.0, 0.0], [0.0, 11.3, 0.0], [0.0, 0.0, 7.754]], "symbols": ["Al", "P", "Al", "P", "Al", "P", "Al", "P", "Al", "P", "Al", "P", "Al", "Sb", "Al", "P", "Al", "P", "Ga", "Sb", "Al", "P", "Ga", "P", "Al", "P", "Ga", "P", "Al", "P", "Al", "P"], "positions_A": [[0.0, 0.0, 0.969], [0.0, 1.412, 2.908], [1.998, 2.825, 2.908], [1.998, 4.238, 0.969], [0.0, 0.0, 4.846], [0.0, 1.412, 6.785], [1.998, 2.825, 6.785], [1.998, 4.238, 4.846], [0.0, 5.65, 0.969], [0.0, 7.062, 2.908], [1.998, 8.475, 2.908], [1.998, 9.888, 0.969], [0.0, 5.65, 4.846], [0.0, 7.062, 6.785], [1.998, 8.475, 6.785], [1.998, 9.888, 4.846], [3.995, 0.0, 0.969], [3.995, 1.412, 2.908], [5.993, 2.825, 2.908], [5.993, 4.238, 0.969], [3.995, 0.0, 4.846], [3.995, 1.412, 6.785], [5.993, 2.825, 6.785], [5.993, 4.238, 4.846], [3.995, 5.65, 0.969], [3.995, 7.062, 2.908], [5.993, 8.475, 2.908], [5.993, 9.888, 0.969], [3.995, 5.65, 4.846], [3.995, 7.062, 6.785], [5.993, 8.475, 6.785], [5.993, 9.888, 4.846]]}, "structure_after_relaxing": {"cell_A": [[7.99, 0.0, 0.0], [0.0, 11.3, 0.0], [0.0, 0.0, 7.758]], "symbols": ["Al", "P", "Al", "P", "Al", "P", "Al", "P", "Al", "P", "Al", "P", "Al", "Sb", "Al", "P", "Al", "P", "Ga", "Sb", "Al", "P", "Ga", "P", "Al", "P", "Ga", "P", "Al", "P", "Al", "P"], "positions_A": [[-0.004, -0.009, 0.97], [0.019, 1.382, 2.926], [2.02, 2.777, 2.919], [2.042, 4.199, 0.992], [0.013, -0.032, 4.846], [0.021, 1.383, 6.767], [2.0, 2.803, 6.778], [2.02, 4.206, 4.827], [0.167, 5.64, 1.122], [0.029, 7.11, 2.955], [2.005, 8.505, 2.936], [2.017, 9.939, 0.996], [-0.005, 5.506, 4.722], [0.009, 7.107, 6.766], [2.121, 8.617, 6.767], [2.018, 9.95, 4.823], [3.995, 0.016, 0.992], [3.971, 1.383, 2.929], [5.969, 2.669, 3.011], [5.979, 4.234, 0.983], [3.981, -0.007, 4.828], [3.978, 1.384, 6.769], [5.996, 2.702, 6.671], [5.967, 4.189, 4.818], [3.859, 5.766, 0.97], [3.97, 7.11, 2.935], [5.986, 8.473, 2.91], [5.968, 9.937, 0.993], [3.99, 5.633, 4.836], [3.964, 7.111, 6.755], [5.85, 8.582, 6.791], [5.97, 9.934, 4.828]]}}, "superlattice_before_relaxing": {"cell_A": [[7.99, 0.0, 0.0], [0.0, 11.3, 0.0], [0.0, 0.0, 31.497]], "symbols": ["Ge", "Ge", "Ge", "Ge", "Ge", "Ge", "Ge", "Ge", "Ge", "Ge", "Ge", "Ge", "Ge", "Ge", "Ge", "Ge", "Ge", "Ge", "Ge", "Ge", "Ge", "Ge", "Ge", "Ge", "Ge", "Ge", "Ge", "Ge", "Ge", "Ge", "Ge", "Ge", "Ge", "Ge", "Ge", "Ge", "Ge", "Ge", "Ge", "Ge", "Ge", "Ge", "Ge", "Ge", "Ge", "Ge", "Ge", "Ge", "Ge", "Ge", "Ge", "Ge", "Ge", "Ge", "Ge", "Ge", "Ge", "Ge", "Ge", "Ge", "Ge", "Ge", "Ge", "Ge", "Al", "P", "Al", "P", "Al", "P", "Al", "P", "Al", "P", "Al", "P", "Al", "Sb", "Al", "P", "Al", "P", "Ga", "Sb", "Al", "P", "Ga", "P", "Al", "P", "Ga", "P", "Al", "P", "Al", "P", "Al", "P", "Al", "P", "Al", "P", "Al", "P", "Al", "P", "Al", "P", "Al", "Sb", "Al", "P", "Al", "P", "Ga", "Sb", "Al", "P", "Ga", "P", "Al", "P", "Ga", "P", "Al", "P", "Al", "P"], "positions_A": [[7.99, 0.0, 0.999], [7.99, 1.412, 2.996], [1.998, 2.825, 2.996], [1.998, 4.238, 0.999], [7.99, 0.0, 4.994], [7.99, 1.412, 6.992], [1.998, 2.825, 6.992], [1.998, 4.238, 4.994], [7.99, 0.0, 8.989], [7.99, 1.412, 10.987], [1.998, 2.825, 10.987], [1.998, 4.238, 8.989], [7.99, 0.0, 12.984], [7.99, 1.412, 14.982], [1.998, 2.825, 14.982], [1.998, 4.238, 12.984], [7.99, 5.65, 0.999], [7.99, 7.062, 2.996], [1.998, 8.475, 2.996], [1.998, 9.888, 0.999], [7.99, 5.65, 4.994], [7.99, 7.062, 6.992], [1.998, 8.475, 6.992], [1.998, 9.888, 4.994], [7.99, 5.65, 8.989], [7.99, 7.062, 10.987], [1.998, 8.475, 10.987], [1.998, 9.888, 8.989], [7.99, 5.65, 12.984], [7.99, 7.062, 14.982], [1.998, 8.475, 14.982], [1.998, 9.888, 12.984], [3.995, 0.0, 0.999], [3.995, 1.412, 2.996], [5.993, 2.825, 2.996], [5.993, 4.238, 0.999], [3.995, 0.0, 4.994], [3.995, 1.412, 6.992], [5.993, 2.825, 6.992], [5.993, 4.238, 4.994], [3.995, 0.0, 8.989], [3.995, 1.412, 10.987], [5.993, 2.825, 10.987], [5.993, 4.238, 8.989], [3.995, 0.0, 12.984], [3.995, 1.412, 14.982], [5.993, 2.825, 14.982], [5.993, 4.238, 12.984], [3.995, 5.65, 0.999], [3.995, 7.062, 2.996], [5.993, 8.475, 2.996], [5.993, 9.888, 0.999], [3.995, 5.65, 4.994], [3.995, 7.062, 6.992], [5.993, 8.475, 6.992], [5.993, 9.888, 4.994], [3.995, 5.65, 8.989], [3.995, 7.062, 10.987], [5.993, 8.475, 10.987], [5.993, 9.888, 8.989], [3.995, 5.65, 12.984], [3.995, 7.062, 14.982], [5.993, 8.475, 14.982], [5.993, 9.888, 12.984], [7.986, 11.291, 16.951], [0.019, 1.382, 18.907], [2.02, 2.777, 18.899], [2.042, 4.199, 16.973], [0.013, 11.268, 20.826], [0.021, 1.383, 22.747], [2.0, 2.803, 22.758], [2.02, 4.206, 20.807], [0.167, 5.64, 17.102], [0.029, 7.11, 18.936], [2.005, 8.505, 18.917], [2.017, 9.939, 16.976], [7.986, 5.506, 20.703], [0.009, 7.107, 22.747], [2.121, 8.617, 22.747], [2.018, 9.95, 20.804], [3.995, 0.016, 16.972], [3.971, 1.383, 18.909], [5.969, 2.669, 18.992], [5.979, 4.234, 16.964], [3.981, 11.293, 20.808], [3.978, 1.384, 22.749], [5.996, 2.702, 22.652], [5.967, 4.189, 20.799], [3.859, 5.766, 16.951], [3.97, 7.11, 18.916], [5.986, 8.473, 18.891], [5.968, 9.937, 16.974], [3.99, 5.633, 20.817], [3.964, 7.111, 22.736], [5.85, 8.582, 22.772], [5.97, 9.934, 20.809], [7.986, 11.291, 24.709], [0.019, 1.382, 26.665], [2.02, 2.777, 26.657], [2.042, 4.199, 24.731], [0.013, 11.268, 28.584], [0.021, 1.383, 30.506], [2.0, 2.803, 30.516], [2.02, 4.206, 28.565], [0.167, 5.64, 24.86], [0.029, 7.11, 26.694], [2.005, 8.505, 26.675], [2.017, 9.939, 24.734], [7.986, 5.506, 28.461], [0.009, 7.107, 30.505], [2.121, 8.617, 30.505], [2.018, 9.95, 28.562], [3.995, 0.016, 24.73], [3.971, 1.383, 26.667], [5.969, 2.669, 26.75], [5.979, 4.234, 24.722], [3.981, 11.293, 28.567], [3.978, 1.384, 30.508], [5.996, 2.702, 30.41], [5.967, 4.189, 28.557], [3.859, 5.766, 24.709], [3.97, 7.11, 26.674], [5.986, 8.473, 26.649], [5.968, 9.937, 24.732], [3.99, 5.633, 28.575], [3.964, 7.111, 30.494], [5.85, 8.582, 30.53], [5.97, 9.934, 28.567]]}, "superlattice_after_relaxing": {"cell_A": [[7.99, 0.0, 0.0], [0.0, 11.3, 0.0], [0.0, 0.0, 31.497]], "symbols": ["Ge", "Ge", "Ge", "Ge", "Ge", "Ge", "Ge", "Ge", "Ge", "Ge", "Ge", "Ge", "Ge", "Ge", "Ge", "Ge", "Ge", "Ge", "Ge", "Ge", "Ge", "Ge", "Ge", "Ge", "Ge", "Ge", "Ge", "Ge", "Ge", "Ge", "Ge", "Ge", "Ge", "Ge", "Ge", "Ge", "Ge", "Ge", "Ge", "Ge", "Ge", "Ge", "Ge", "Ge", "Ge", "Ge", "Ge", "Ge", "Ge", "Ge", "Ge", "Ge", "Ge", "Ge", "Ge", "Ge", "Ge", "Ge", "Ge", "Ge", "Ge", "Ge", "Ge", "Ge", "Al", "P", "Al", "P", "Al", "P", "Al", "P", "Al", "P", "Al", "P", "Al", "Sb", "Al", "P", "Al", "P", "Ga", "Sb", "Al", "P", "Ga", "P", "Al", "P", "Ga", "P", "Al", "P", "Al", "P", "Al", "P", "Al", "P", "Al", "P", "Al", "P", "Al", "P", "Al", "P", "Al", "Sb", "Al", "P", "Al", "P", "Ga", "Sb", "Al", "P", "Ga", "P", "Al", "P", "Ga", "P", "Al", "P", "Al", "P"], "positions_A": [[7.99, 0.054, 0.96], [7.991, 1.514, 2.951], [2.006, 2.93, 3.011], [2.015, 4.221, 0.944], [7.99, 0.092, 4.957], [7.99, 1.504, 6.966], [1.997, 2.921, 7.0], [1.99, 4.342, 5.005], [7.99, 0.099, 8.977], [7.984, 1.517, 10.974], [1.998, 2.925, 11.018], [1.998, 4.331, 9.007], [8.001, 0.106, 12.969], [8.008, 1.396, 15.037], [1.999, 2.868, 15.001], [1.997, 4.343, 13.028], [7.994, 5.586, 1.157], [7.989, 7.164, 3.017], [1.996, 8.592, 2.969], [2.03, 9.959, 0.935], [7.988, 5.765, 5.019], [7.99, 7.165, 7.013], [1.995, 8.574, 6.998], [1.991, 9.97, 4.99], [7.988, 5.742, 8.993], [7.985, 7.147, 10.989], [1.997, 8.552, 10.995], [1.998, 9.982, 9.001], [7.989, 5.764, 13.0], [8.022, 7.138, 15.02], [1.996, 8.588, 14.955], [1.998, 10.003, 12.964], [3.993, 0.116, 1.018], [3.99, 1.521, 3.015], [5.98, 2.918, 3.023], [5.972, 4.234, 0.983], [3.992, 0.074, 4.983], [3.992, 1.501, 6.976], [5.99, 2.917, 6.981], [5.996, 4.342, 5.0], [3.992, 0.1, 8.985], [3.999, 1.517, 10.977], [5.99, 2.937, 10.962], [5.99, 4.334, 8.968], [3.985, 0.105, 12.966], [3.978, 1.394, 15.031], [5.992, 2.757, 14.824], [5.992, 4.335, 12.963], [3.989, 5.695, 0.977], [3.994, 7.172, 2.95], [5.992, 8.594, 2.967], [5.957, 9.963, 0.93], [3.993, 5.752, 4.963], [3.992, 7.162, 6.974], [5.992, 8.574, 7.006], [5.996, 9.971, 4.992], [3.995, 5.746, 8.975], [3.999, 7.146, 10.987], [5.992, 8.57, 11.021], [5.99, 9.985, 9.012], [3.995, 5.765, 13.011], [3.962, 7.136, 15.046], [5.993, 8.527, 15.015], [5.993, 9.995, 13.027], [7.991, 11.196, 17.022], [0.021, 1.292, 18.959], [2.008, 2.683, 18.904], [1.998, 4.167, 17.016], [0.014, 11.18, 20.862], [0.024, 1.301, 22.768], [2.001, 2.717, 22.755], [2.025, 4.115, 20.807], [0.163, 5.683, 16.983], [0.026, 7.013, 18.928], [2.0, 8.391, 18.94], [1.995, 9.825, 17.004], [7.99, 5.407, 20.69], [0.009, 7.017, 22.734], [2.124, 8.528, 22.742], [2.022, 9.87, 20.803], [3.995, -0.117, 17.003], [3.972, 1.295, 18.916], [5.981, 2.579, 18.973], [5.998, 4.209, 16.966], [3.984, 11.218, 20.824], [3.979, 1.304, 22.762], [5.998, 2.619, 22.656], [5.967, 4.098, 20.792], [3.84, 5.68, 17.028], [3.973, 7.019, 18.983], [5.991, 8.366, 18.921], [5.996, 9.823, 17.017], [3.993, 5.538, 20.853], [3.966, 7.025, 22.756], [5.85, 8.495, 22.765], [5.969, 9.856, 20.815], [7.988, 11.204, 24.714], [0.024, 1.289, 26.67], [2.019, 2.685, 26.627], [2.042, 4.117, 24.714], [0.004, 11.178, 28.588], [-0.009, 1.365, 30.468], [1.996, 2.727, 30.457], [2.021, 4.121, 28.507], [0.17, 5.558, 24.86], [0.034, 7.035, 26.696], [2.008, 8.43, 26.658], [2.018, 9.856, 24.721], [7.986, 5.407, 28.448], [-0.006, 7.013, 30.498], [2.152, 8.482, 30.468], [2.019, 9.859, 28.552], [3.997, -0.071, 24.733], [3.968, 1.292, 26.675], [5.973, 2.569, 26.768], [5.982, 4.146, 24.738], [3.991, 11.204, 28.578], [4.004, 1.371, 30.485], [5.994, 2.759, 30.53], [5.972, 4.105, 28.562], [3.861, 5.679, 24.719], [3.97, 7.034, 26.671], [5.987, 8.389, 26.613], [5.971, 9.854, 24.711], [3.998, 5.52, 28.54], [3.998, 6.978, 30.451], [5.835, 8.495, 30.452], [5.972, 9.846, 28.512]]}, "run_times": ["r²SCAN+rVV10 relaxation of a strained layer in VASP, 2 runs (4 to 32 atoms): 65 to 1,273 s each on 16 vCPUs (AMD EPYC, Intel Xeon).", "r²SCAN and HSE06 levels of a strained layer in VASP, 2 runs (4 to 32 atoms): 246 to 926 s each on 16 vCPUs (Intel Xeon).", "r²SCAN levels of a strained layer, without and with spin–orbit coupling, in VASP, 2 runs (4 to 32 atoms): 62 to 451 s each on 16 vCPUs (AMD EPYC, Intel Xeon).", "r²SCAN relaxation of the superlattice in VASP, 2 runs (128 atoms): 1,224 to 6,869 s each on 60 vCPUs (AMD EPYC, Intel Xeon)."]}